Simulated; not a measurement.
{"formula": "SrYBr5", "space_group": "P2_1/m", "property": "relaxed structure and formation energy", "method": {"name": "r²SCAN+rVV10", "program": "dft", "known_error": "On layered crystals in our tests, it missed measured formation enthalpies by 0.08 eV per atom and volumes by 1.9% on average. Its competing phases and elements may have used any of our builds. Put on one zero, their energies agreed within 0.13 meV per atom in nine of ten, but about one magnetic run in fifty ended in another state."}, "notes": ["The hull is built from a list of measured and predicted phases of these elements, in the same method. Most of those were relaxed by a learned potential and then loosely by DFT, which in a few left the potential's cell as it was.", "In our tests the cohesive energies of 22 transition metals missed by 0.4 eV per atom on average, and a compound carries its elements' errors in proportion.", "A label such as Br1 counts that element's sites, in the structure's order.", "Our list of phases has no other structure of this formula, so none was compared.", "The gap of a halide in r²SCAN+rVV10 is typically 25 to 35% too narrow, by our tests."], "values": {"formation_energy_eV_per_atom": -2.205, "energy_above_hull_meV_per_atom": 51, "cohesive_energy_eV_per_atom": 4.16, "band_gap_eV": 3.39, "gap_is_direct": false, "least_direct_gap_eV": 3.42, "density_g_per_cm3": 4.29, "volume_Å3_per_atom": 31.86, "magnetic_order": "none", "dimensions_of_bonding": 2, "is_polar": false, "nearest_neighbours_Å": {"Y–Br": 2.81, "Sr–Br": 3.0}, "neighbours": {"Sr": "8 Br (7 at 3.00 to 3.23 and 1 at 3.77 Å)", "Y": "7 Br at 2.81 to 3.03 Å", "Br1": "3 Sr (2 at 3.00 and 1 at 3.08 Å)", "Br2": "3 Y (2 at 2.92 and 1 at 3.03 Å)", "Br3": "2 Y at 2.84 Å (97° apart) and 1 Sr at 3.77 Å", "Br4 and Br5": "1 Y at 2.81 to 2.84 Å and 2 Sr at 3.19 to 3.23 Å"}, "lowest_mixture_of_other_formulas": [{"formula": "YBr3", "space_group": "C2/m", "share_of_atoms": 0.571, "formation_energy_eV_per_atom": -2.13, "structure_is_from": "the Materials Project"}, {"formula": "SrBr2", "space_group": "P4/n", "share_of_atoms": 0.429, "formation_energy_eV_per_atom": -2.424, "structure_is_from": "the Materials Project"}], "energy_above_that_mixture_meV_per_atom": 51}, "structure": {"cell": {"a": 7.846, "b": 4.264, "c": 13.331, "beta": 89.35}, "sites": [["Sr", "2e", 0.0619, 0.25, 0.1511], ["Y", "2e", 0.5768, 0.25, 0.6506], ["Br", "2e", 0.1698, 0.25, 0.9284], ["Br", "2e", 0.3151, 0.25, 0.4857], ["Br", "2e", 0.6425, 0.25, 0.2921], ["Br", "2e", 0.6364, 0.25, 0.8579], ["Br", "2e", 0.9375, 0.25, 0.667]], "relaxed_in": "r²SCAN+rVV10", "before_relaxation": {"source": "a calculated one from the Alexandria database", "space_group": "P2_1/m", "cell": {"a": 8.49, "b": 4.317, "c": 13.951, "beta": 93.5}, "sites": [["Sr", "2e", 0.0889, 0.25, 0.1428], ["Y", "2e", 0.5767, 0.25, 0.6478], ["Br", "2e", 0.146, 0.25, 0.9255], ["Br", "2e", 0.3258, 0.25, 0.4817], ["Br", "2e", 0.6195, 0.25, 0.302], ["Br", "2e", 0.6346, 0.25, 0.8531], ["Br", "2e", 0.9107, 0.25, 0.679]]}}, "notes_on_the_results": {"notes": ["DFT reaches this structure both by itself and after a learned potential has taken the relaxation's first steps. No distortion of lower symmetry was looked for, except any that an order of spins or orbitals brings, so the crystal may be unstable against one.", "Through its 8 Br, Sr shares faces with 2 Sr, edges with 2 Sr and 2 Y, and corners with 2 Y. Through its 7 Br, Y shares edges with 2 Sr and 4 Y, and corners with 2 Sr.", "The strongest bonds, judged by their lengths, form layers, and the shortest contact between those is Br–Br at 3.77 Å.", "The formation energy is relative to fcc Sr (ferromagnetic in r²SCAN+rVV10, unlike the real metal; the moments lower that metal by about 8 meV per Sr atom), hcp Y (ferromagnetic in r²SCAN+rVV10, unlike the real metal; the moments lower that metal by about 40 meV per Y atom) and solid Br₂.", "No moments survive from a start with parallel spins.", "The band gap is indirect, from Γ to a point near k = (0.5, 0.1, 0). The least direct gap lies at Γ. Here k is in the reciprocal axes of the conventional cell."]}, "run_times": {"relaxation_and_ground_state": ["The learned potential PET-MAD, first guess at the structure, which DFT may not use (14 atoms): 16 s on 4 vCPUs (AMD EPYC).", "r²SCAN+rVV10 single point (14 atoms, 24 k-points, spin-polarised): 24 s on 4 vCPUs (Intel Xeon).", "r²SCAN+rVV10 single point (14 atoms, 24 k-points, spin-polarised): 14 s on 16 vCPUs (Intel Xeon).", "r²SCAN+rVV10 relaxation, 4 runs (14 atoms): from 9 s (100 k-points, 2 steps) to 15 s (24 k-points, 7 steps) on 16 vCPUs (Intel Xeon), summing to 48 s.", "r²SCAN+rVV10 single point with band energies (14 atoms, 24 k-points, bands at 55 k-points): 13 s on 16 vCPUs (Intel Xeon).", "r²SCAN+rVV10 single point with band energies (14 atoms, 24 k-points, bands at 14 k-points): 16 s on 4 vCPUs (Intel Xeon).", "Together these used 24 vCPU-minutes."]}}